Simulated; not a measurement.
{"material": "Sm on InP(001)", "family": "semiconductors under one contact", "design": {"semiconductor": "InP", "face": "(001)", "contact": "Sm"}, "name": "Sm on InP(001)", "semiconductor": "InP", "semiconductor_face": "(001)", "contact": "Sm", "contact_structure": "double hcp", "contact_space_group": "P6_3/mmc", "spin": "none, so any magnetic order is left out", "terminating_element": null, "segregated_element": null, "method": "Periodic cells of alternating semiconductor and contact, each with two interfaces and its own orientation of the contact, which takes the strain. The learned potential PET-MAD chose each cell's endings and arrangement. Our DFT code then relaxed all but the semiconductor's middle in r²SCAN (PAW, 480 eV). A barrier joins r²SCAN's Fermi level to the bulk's HSE06 band edges through the electrostatic potential in that middle, with spin–orbit coupling in the valence edge. It and the interface energy are means of the cell's two interfaces. The interface energy is against the bulk semiconductor and the strained contact, whose strain energy is the learned potential's, at the chemical potentials given, which are in the middle of any range that is left free, and against the pure element for any added atoms. That with no reservoir has each cell at the potentials that favour it least, of those that the two crystals allow. A relaxation has settled once its forces are under 0.12 eV/Å and the next step promises under 0.03 eV, or once they are under 0.35 eV/Å and two steps have gained under 0.03 eV.", "check_against_measurements": {"summary": "The calculated electron barriers were compared with 84 published values, for cleanly laid metals and a few silicides on 16 semiconductors, and their difference between two semiconductors under one contact was 0.42 eV off (root mean square), or 0.38 eV without two partly finished cases. Diamond, SiC, GaN and ZnO were then set aside, as their barriers had been 0.6 to 1.2 eV off in separate checks of changing the contact, and on the other eleven it was 0.30 eV off, against 0.58 eV for predicting none, with barriers that were 0.16 eV too low on average, and nearly 0.4 eV on ZnS, ZnTe and CdTe. The difference between two contacts on one III–V crystal was worse than predicting none, and so was that between two nitrides or other such compounds on Si or Ge. On Ge, counting a later comparison, six of the seven contacts that were calculated under 0.35 eV measure 0.49 to 0.60. The ordered alloys, InAs, GaSb, AlSb, AlP, BP, BAs, BeTe, CdSe, the polar faces of CdS, compound contacts on any of these but Si and Ge, hole barriers, interface energies and the effect of changing the face are unchecked.", "properties": {"electron barrier": {"bar": "missed, with an error in a change of 0.42 eV, against a bar of 0.40 and 1.50 for predicting no change, once two partly finished cases are counted", "least_change_taken_as_resolved": "0.45 eV"}}, "failed": {"a barrier's change between two contacts on one III–V crystal": "an error in a change of 0.22 eV, against a bar of 0.40 and 0.17 for predicting no change", "a barrier's change between two nitrides or other such compounds on Si or Ge": "an error in a change of 0.36 eV, against a bar of 0.40 and 0.26 for predicting no change"}}, "known_limit": "Where our DFT code holds a lanthanide's 4f shell in the core, it uses pslibrary's PAW files with an added f projector. That projector was set by agreement with VASP, so a repeat in VASP isn't wholly independent.", "notes": ["the 4f electrons of Sm are held in the core, as for a trivalent atom", "every interface is clean and at 0 K; the search lets the outer 3 to 4 Å of each crystal mix, which for a reactive metal can take up most or all of the contact, as that may be only 11 Å thick", "the search is short and can miss the lowest arrangement, and the barriers have no image lowering or band bending", "the k-mesh is shifted to leave out the zone's centre, so states at a band's very edge aren't sampled; a negative barrier means that the Fermi level lies in the band, and its size is rough", "VASP supplied the band edges' small steps from the k-mesh to the true extrema, and the spin–orbit shift", "the learned potential was given Y in place of Sm"], "caution": "Some of these results are doubtful; see the notes after them.", "electron_barrier_eV": -0.24, "hole_barrier_eV": 1.58, "hse06_band_gap_eV": 1.34, "interface_energy_J_per_m2": -3.92, "interface_energy_with_no_reservoir_J_per_m2": -3.63, "values_are": "means over the cells", "cells_without_a_result": 0, "barrier_standard_error_eV": 0.14, "barrier_standard_error_is": "from the 0.14 eV by which such a contact's cells usually scatter", "chemical_potentials_against_the_elements_eV": {"In": -0.38, "P": -0.38, "Sm": 0.0}, "cells": [{"contact_face": "(0001)", "contact_strains_percent": [-3.0, -6.7], "area_angstrom2": 52.3, "formula": "In23P28Sm24", "electron_barrier_eV": -0.24, "hole_barrier_eV": 1.58, "interface_energy_J_per_m2": -3.92, "rough_electron_barriers_at_the_semiconductors_upper_and_lower_faces_from_the_field_in_its_middle_eV": [-0.16, -0.33], "depth_of_the_deepest_atom_whose_bonding_differs_from_the_bulks_angstrom": 4.3, "k_mesh": [6, 4, 1], "largest_force_eV_per_angstrom": 0.064, "relaxation_settled": true, "thickest_mixed_layer_angstrom": 6.2, "contact_atoms": 24, "contact_atoms_over_3.6_angstrom_from_the_semiconductors": 1, "structure_from_the_learned_potential": {"lattice_angstrom": [[4.174, 4.174, 0.0], [-8.349, 4.174, 0.0], [-0.066, 0.527, 37.609]], "species": ["In", "P", "Sm", "Sm", "Sm", "Sm", "Sm", "P", "P", "P", "Sm", "Sm", "Sm", "Sm", "In", "In", "In", "P", "P", "P", "In", "In", "In", "P", "P", "P", "In", "In", "In", "P", "P", "P", "In", "In", "In", "P", "P", "P", "In", "In", "In", "P", "P", "P", "In", "In", "In", "P", "P", "P", "In", "In", "In", "P", "P", "P", "Sm", "Sm", "In", "Sm", "Sm", "Sm", "P", "P", "P", "Sm", "Sm", "Sm", "Sm", "Sm", "Sm", "Sm", "Sm", "Sm", "Sm"], "cartesian_positions_angstrom": [[-6.214, 6.176, -17.193], [-2.053, 2.2, -16.912], [-4.298, 3.84, -16.515], [-0.001, 4.244, -16.536], [-0.138, 0.103, -16.575], [-2.079, 2.095, -13.917], [-6.257, 6.237, -13.879], [-4.197, 4.137, -13.822], [-0.001, 4.183, -13.829], [4.168, 4.152, -13.856], [-2.123, 6.229, -13.741], [-4.182, 4.153, -11.103], [-0.004, 4.164, -11.117], [-4.185, 8.317, -11.134], [-2.083, 2.066, -10.571], [-6.283, 6.236, -10.555], [-2.094, 6.239, -10.506], [-2.084, 4.135, -8.923], [2.09, 4.15, -8.938], [-6.265, 4.158, -8.92], [-4.173, 4.176, -7.373], [4.168, 4.178, -7.376], [0.008, 4.177, -7.38], [-4.173, 6.263, -5.933], [0.001, 2.089, -5.934], [-4.173, 2.086, -5.933], [-2.087, 2.087, -4.428], [-2.087, 6.262, -4.428], [-6.262, 6.262, -4.428], [-2.087, 4.174, -2.952], [-6.262, 4.174, -2.952], [2.087, 4.174, -2.952], [4.174, 4.174, -1.476], [0.0, 4.174, -1.476], [-4.174, 4.174, -1.476], [0.0, 2.087, 0.0], [-4.174, 2.087, 0.0], [-4.174, 6.262, 0.0], [-2.087, 6.262, 1.476], [2.087, 2.087, 1.476], [-2.087, 2.087, 1.476], [-6.262, 4.174, 2.952], [2.087, 4.174, 2.952], [-2.087, 4.174, 2.952], [0.0, 4.174, 4.428], [-4.174, 4.174, 4.428], [0.0, 0.0, 4.428], [-4.289, 2.092, 5.94], [-4.168, 6.265, 5.869], [0.056, 2.072, 5.994], [2.244, 2.247, 7.446], [-2.147, 2.131, 7.268], [-2.27, 6.328, 7.555], [1.929, 4.357, 9.096], [-2.003, 3.881, 9.25], [-5.658, 4.844, 9.492], [-0.184, 6.346, 9.738], [0.043, 1.982, 9.717], [-3.804, 6.532, 10.227], [2.127, 4.113, 11.94], [-6.322, 4.155, 12.122], [-2.1, 4.158, 12.043], [0.07, 6.258, 12.587], [-0.033, 2.095, 12.455], [-4.419, 6.149, 13.001], [1.646, 2.326, 14.89], [-4.132, 4.112, 15.002], [-0.694, 4.997, 15.181], [-1.706, 1.794, 14.888], [-3.382, 7.361, 15.271], [-0.236, 2.95, 18.056], [2.96, 3.899, 17.72], [-2.643, 5.709, 18.337], [-3.497, 2.324, 18.082], [-6.051, 4.789, 17.917]]}, "structure_relaxed_in_r2scan": {"lattice_angstrom": [[4.174, 4.174, 0.0], [-8.349, 4.174, 0.0], [-0.158, 0.553, 37.965]], "species": ["In", "P", "Sm", "Sm", "Sm", "Sm", "Sm", "P", "P", "P", "Sm", "Sm", "Sm", "Sm", "In", "In", "In", "P", "P", "P", "In", "In", "In", "P", "P", "P", "In", "In", "In", "P", "P", "P", "In", "In", "In", "P", "P", "P", "In", "In", "In", "P", "P", "P", "In", "In", "In", "P", "P", "P", "In", "In", "In", "P", "P", "P", "Sm", "Sm", "In", "Sm", "Sm", "Sm", "P", "P", "P", "Sm", "Sm", "Sm", "Sm", "Sm", "Sm", "Sm", "Sm", "Sm", "Sm"], "cartesian_positions_angstrom": [[-6.215, 6.163, -17.352], [-2.088, 2.15, -16.93], [-4.21, 3.944, -16.639], [-0.051, 4.247, -16.721], [-0.136, 0.09, -16.718], [-2.081, 2.095, -13.957], [-6.257, 6.231, -13.92], [-4.166, 4.16, -13.914], [0.006, 4.191, -13.962], [4.161, 4.166, -13.959], [-2.111, 6.262, -13.777], [-4.177, 4.163, -11.178], [-0.009, 4.156, -11.233], [-4.174, 8.354, -11.223], [-2.092, 2.07, -10.397], [-6.269, 6.262, -10.426], [-2.085, 6.251, -10.433], [-2.089, 4.171, -8.86], [2.088, 4.155, -8.857], [-6.263, 4.167, -8.872], [-4.179, 4.17, -7.361], [4.179, 4.17, -7.36], [-0.002, 4.17, -7.359], [-4.174, 6.258, -5.902], [-0.0, 2.082, -5.901], [-4.176, 2.085, -5.902], [-2.087, 2.087, -4.428], [-2.087, 6.262, -4.428], [-6.262, 6.262, -4.428], [-2.087, 4.174, -2.952], [-6.262, 4.174, -2.952], [2.087, 4.174, -2.952], [4.174, 4.174, -1.476], [0.0, 4.174, -1.476], [-4.174, 4.174, -1.476], [0.0, 2.087, 0.0], [-4.174, 2.087, 0.0], [-4.174, 6.262, 0.0], [-2.087, 6.262, 1.476], [2.087, 2.087, 1.476], [-2.087, 2.087, 1.476], [-6.262, 4.174, 2.952], [2.087, 4.174, 2.952], [-2.087, 4.174, 2.952], [0.0, 4.174, 4.428], [-4.174, 4.174, 4.428], [0.0, 0.0, 4.428], [-4.321, 2.097, 5.929], [-4.193, 6.259, 5.807], [0.069, 2.072, 5.979], [2.285, 2.267, 7.447], [-2.158, 2.165, 7.224], [-2.363, 6.336, 7.541], [1.956, 4.346, 9.05], [-2.025, 3.963, 9.173], [-5.64, 4.864, 9.489], [-0.192, 6.389, 9.64], [0.017, 1.942, 9.624], [-3.829, 6.646, 10.175], [2.114, 4.168, 11.95], [-6.338, 4.192, 12.141], [-2.134, 4.239, 11.987], [0.073, 6.306, 12.574], [-0.044, 2.183, 12.422], [-4.339, 6.208, 13.008], [1.727, 2.365, 14.988], [-4.067, 4.125, 15.135], [-0.674, 4.98, 15.15], [-1.632, 1.732, 14.917], [-3.245, 7.419, 15.336], [-0.159, 2.997, 18.092], [3.032, 3.866, 17.858], [-2.696, 5.716, 18.342], [-3.38, 2.32, 18.238], [-6.09, 4.762, 18.057]]}}], "notes_on_the_results": {"notes": ["in cell 1 the two interfaces together are rich in the semiconductor's anions, as the search could choose among a face's endings and add atoms; a real contact with fewer to draw on could have another barrier", "at electron barriers under 0.09 eV the Fermi level is inside r²SCAN's own conduction band, whose electrons may hold the barrier up", "in its cell the two crystals have mixed, so the interface isn't abrupt: the barrier there is that of the mixed layer found, and not of the contact's own crystal and face, and the interface energy includes the heat of that reaction, as far as this thin cell and short search let it go", "the search could add or remove atoms at the chemical potentials given, as if from a reservoir, and the interface energy includes what that gained; had the two crystals been their only source, with pure elements left over, the same cells would give −3.63 J/m², or less if those elements reacted in turn"]}, "run_times": ["structure search with the learned potential PET-MAD (75 atoms): 492 s on 16 vCPUs (AMD EPYC).", "r²SCAN relaxation in our DFT code (75 atoms): 248 s on 16 vCPUs (Intel Xeon).", "r²SCAN single point in our DFT code (75 atoms): 242 s on 16 vCPUs (AMD EPYC)."]}